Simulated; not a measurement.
{"formula": "Rh2O3", "space_group": "Pbcn", "property": "band gap", "method": {"name": "HSE06, without phonons or spin–orbit coupling, but for the values that name the coupling", "program": "dft", "known_error": "In our tests on 13 compounds of Ru, Rh or Os without moments, to which it gave under 2.3 eV, HSE06's gap was always wider than the measured one, by 0.35 eV on average."}, "notes": ["If this gap lies between the filled and the empty d levels of Rh, excitations within that shell can absorb light far below it.", "HSE06's band edges were sought on its k-mesh, at points where the ground state's bands lie at or near their edges, and where its own levels pointed to a narrower gap. So a place that symmetry doesn't fix is usually taken from those bands, and is only rough.", "Coordinates of k are in the reciprocal axes of the conventional cell.", "The remaining notes are on the crystal's structure and ground state.", "The measured crystal that matches it was made under high pressure, and may be only metastable at normal pressure."], "structure": {"cell": {"a": 7.265, "b": 5.182, "c": 5.389}, "sites": [["Rh", "8d", 0.1063, 0.2497, 0.0308], ["O", "4c", 0, 0.5511, 0.25], ["O", "8d", 0.1512, 0.1063, 0.3871]], "relaxed_in": "r²SCAN", "starting_structure": "a measured one from the Crystallography Open Database"}, "values": {"band_gap_eV": 2.54, "gap_type": "direct", "valence_top_at": "near k = (0, 0.17, 0)", "conduction_bottom_at": "near k = (0, 0.17, 0)", "least_direct_gap_eV": 2.54, "band_gap_with_spin_orbit_eV": 2.55}, "measured": ["Measured on Rh2O3 (III, Pbca): band gap 1.2 eV.", "Measured on Rh2O3 (I, R-3c): band gap 1.4 eV.", "Measured on Rh2O3 (corundum, R-3c): optical gap 1.22 eV (298 K, indirect, reflectance)."], "ground_state": {"method": "r²SCAN", "program": "dft", "energy_above_hull_meV_per_atom": 0, "band_gap_eV": 0.98, "magnetic_order": "none"}, "notes_on_the_results": {"notes": ["The gap with spin–orbit coupling is HSE06's, plus the 0.01 eV that the coupling adds to the gap in r²SCAN on this structure."]}, "run_times": {"this_property": ["HSE06 single point with band energies (20 atoms, 90 k-points, bands at 4 k-points): 1.7 min on 16 vCPUs (AMD EPYC).", "r²SCAN+SOC single point with band energies (20 atoms, 72 k-points, with a search for the band edges over many further k-points): 3.5 min on 16 vCPUs (AMD EPYC).", "Together these used 82 vCPU-minutes.", "Of these, the runs added for a study of the band edges with spin–orbit coupling (methods run: r²SCAN+SOC) used 55 vCPU-minutes.", "A calculation may also rest on runs that weren't added for it."]}}